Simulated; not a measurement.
{"fragment": "BH3", "formula": "BH3", "covered_by": "F*, 8 in the cell, or 7.8 a nm²", "face": "Ir(111)", "about": "Part of a network of reactions for the thermal atomic layer deposition of Ir on itself. The slab was cut from the crystal at rev-vdW-DF2's lattice (a = 3.859 Å), and is 11.1 Å thick, with its lowest 67% of atoms held. In rev-vdW-DF2's tests of this slab with Cl, CO and an adatom, a finer k-mesh than the energies' moved an energy of adsorption by up to 0.02 eV (1.0%), a wider cell (where the site was the same) by 0.05 eV (2.3%), and more held layers by 0.06 eV (2.9%), where the percentages are of those energies' mean size.", "method": "Plane-wave PAW DFT in our DFT code. rev-vdW-DF2 made the structures and vibrations, from starts that learned potentials proposed, and r²SCAN+rVV10, optB88-vdW and RPBE are single points on those structures. optB88-vdW is close kin to rev-vdW-DF2, so their agreement shows little. RPBE has no dispersion, so it binds large fragments too weakly, to the slab and to each other. A star marks what is adsorbed. Energies are electronic, with no zero-point energy unless they say so. PET-MAD ran with D3 dispersion. The slab is Ir96, with its lowest 64 atoms held, in a cell of 1.03 nm² by 27.5 Å, with a dipole correction. Its k-mesh is 2×2 shifted for structures and 3×3 shifted for energies, which are extrapolated from a Gaussian smearing of 0.2 eV. Each energy had a search for lower electronic states. rev-vdW-DF2's also tested for a magnet, and the other methods have spin only where it found one. In a bond or a structure the slab's atoms are marked (s) and the layer's (l), and z is from the slab's highest atom under the layer alone. Atoms count as bonded within 1.22 times the sum of their covalent radii plus 0.1 Å, and hollows of different stacking aren't told apart. Wavenumbers are with the slab held still, so by the reduced mass the stretch of a bond to one of its atoms is too low, by up to about half where that atom is much the lighter. The layer is held still too, so the stretch of a heavy atom's bond to one of its light atoms can be several times too low. The layer's copies are spectators, and whatever the equation names is added to them. Every structure has that same count, which stay whole on the slab but are arranged anew, and its energy is taken against the layer alone, as its own search arranged it, which needn't be the lowest way. What is added can squeeze the spectators into the rest of a small cell, which can cost more than on a wide face at this coverage. Only a metal atom that is added, bare or in a complex, may bond to spectators, and not if one of its ligands is their like. Any other bond to one counts as another species, and so as another step. Whether such a layer would form, or last at a process's temperature, isn't tested here.", "the_layer_alone_in_rev-vdW-DF2": {"copies_by_their_bonds": {"F to 1 Ir": 8}}, "known_errors": ["Against 9 binding energies of H, O and small molecules on Ru, Rh and Ir, derived from measurements, the mean absolute error was 0.33 eV (29% of the mean size) in rev-vdW-DF2, 0.49 (43%) in r²SCAN+rVV10, 0.33 (29%) in optB88-vdW and 0.29 (25%) in RPBE. In rev-vdW-DF2, all of them were too strong. RPBE's error is mostly that of NH₃ and two alkanes, which it binds too weakly or not at all. In rev-vdW-DF2, 7 differences between them of over 0.2 eV (0.61 on average) were 25% off, and 100% had the right sign. So rev-vdW-DF2 missed our pass mark (0.2 eV and 25%, with differences under 50% off and 85% right in sign). Trends between faces are barely tested. No measured case had a halogen, a precursor or a large ligand, or was on Mo or a compound.", "That check is of clean faces. Among spectators only two values were checked, water's binding among O on Ru and CO's barrier to burning among O on Rh (with 0.44 of a layer, against the measured 0.5), and the mean absolute error was 0.18 eV (20% of the mean size) in rev-vdW-DF2, 0.33 (37%) in r²SCAN+rVV10, 0.18 (21%) in optB88-vdW and 0.27 (30%) in RPBE. These are too few for a pass.", "A lower arrangement may exist. A fragment that is no step's reactant has seldom had such a start.", "Of 161 random states and tops on covered faces, a search twice as long from another seed found one lower by over 0.1 eV for 29 (18%), by 1.12 eV at most, and only a higher one for 25. It found one for 1 of the 2 that had none.", "In 14 random cases with no spin in the narrower cells, VASP's r²SCAN+rVV10 gave the saddles' heights over their two ends within 0.008 eV of this program's on average (1.0% of their mean size), and 0.04 eV at worst."], "search": "The learned potential PET-MAD relaxed 72 starts, and then 32 changes to the lowest. Some were set aside, as it bonded to a spectator (16 starts); it broke up (14 starts). Another learned potential relaxed the lowest again. DFT relaxed 4 of the proposed structures.", "reaction": "BH3(g) → BH3*", "its_energy_eV": {"covered": {"rev-vdW-DF2": -2.92, "r²SCAN+rVV10": -3.34, "optB88-vdW": -2.65, "RPBE": -2.19, "range": "1.15 eV, 41% of their mean size (0.69 eV without RPBE)", "signs": "agree"}, "clean": {"rev-vdW-DF2": -2.78, "r²SCAN+rVV10": -3.21, "optB88-vdW": -2.49, "RPBE": -2.15}}, "rise_from_the_clean_face_eV": {"rev-vdW-DF2": -0.13, "r²SCAN+rVV10": -0.13, "optB88-vdW": -0.16, "RPBE": -0.04, "range": "0.12 eV, 104% of their mean size (0.03 eV without RPBE)", "signs": "agree"}, "in_rev-vdW-DF2": {"bonded": "B to 3 Ir; H to 1 Ir (×3)", "bonded_on_the_clean_face": "B to 3 Ir; H to 1 Ir (×3)", "bonds_to_the_slab_Å": {"B1–Ir(s)": [2.12, 2.13, 2.13], "H2–Ir(s)": [1.83], "H3–Ir(s)": [1.82], "H4–Ir(s)": [1.83]}, "own_bonds_Å": {"B1–H2": 1.33, "B1–H3": 1.34, "B1–H4": 1.34}, "bader_charge_e": 0.17, "bader_charges_e": {"B1": 1.03, "H2": -0.3, "H3": -0.28, "H4": -0.29}, "work_function_eV": {"the_layer_alone": 7.64, "with_it": 7.31}, "wavenumbers_cm-1": "413 419 496 616 637 644 819 821 1180 1752 1801 1818", "to_the_nearest_spectators_Å": ["H2–F(l) 2.92", "H2–F(l) 2.92", "H3–F(l) 2.92"], "structure_Å": "B1 0.00 0.00 1.41; H2 1.10 -0.64 1.82; H3 -0.03 1.28 1.80; H4 -1.12 -0.62 1.80; Ir(s) -1.37 -0.83 0.01; Ir(s) 1.38 -0.80 0.01; Ir(s) 0.03 1.61 0.01; F(l) 2.64 -3.12 1.91; F(l) 4.02 -0.73 1.91; F(l) -1.30 3.91 1.90"}, "run_times": ["a search for a fragment's layers with the learned potential PET-MAD (118 atoms): 2,085 s on 16 vCPUs (AMD EPYC).", "anneals by molecular dynamics, and relaxations with a learned potential, and not DFT (104 atoms): 139 s on one shared H100.", "relaxations with a learned potential, and not DFT, 2 runs (104 to 108 atoms): 1 s each on one shared H100.", "rev-vdW-DF2 relaxation of a slab in our DFT code, 8 runs (104 to 108 atoms): 63 to 282 s each on 16 vCPUs (AMD EPYC, Intel Xeon).", "rev-vdW-DF2 single point on a slab in our DFT code, with a search for lower electronic states, 3 runs (104 to 108 atoms): 214 to 936 s each on 16 vCPUs (AMD EPYC, Intel Xeon).", "a search for a fragment's poses with the learned potential PET-MAD (100 atoms): 188 s on 16 vCPUs (AMD EPYC).", "a search for a fragment's poses among spectators with the learned potential PET-MAD (108 atoms): 260 s on 16 vCPUs (AMD EPYC).", "r²SCAN+rVV10 single point on a slab in our DFT code, with a search for lower electronic states, 2 runs (104 to 108 atoms): 203 to 384 s each on 16 vCPUs (AMD EPYC, Intel Xeon).", "optB88-vdW single point on a slab in our DFT code, with a search for lower electronic states, 2 runs (104 to 108 atoms): 80 to 87 s each on 16 vCPUs (AMD EPYC).", "RPBE single point on a slab in our DFT code, with a search for lower electronic states, 2 runs (104 to 108 atoms): 52 to 276 s each on 16 vCPUs (AMD EPYC, Intel Xeon).", "rev-vdW-DF2 force constants of an adsorbate by finite differences in our DFT code (108 atoms): 1,817 s on 16 vCPUs (Intel Xeon)."]}